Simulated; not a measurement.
{"formula": "Cs2NiP2S6", "space_group": "P2_1/c", "property": "band gap and magnetic moments under pressure", "method": {"name": "r²SCAN+rVV10, from cells of slightly less and more volume with the shape and atoms relaxed, at 0 K", "program": "dft", "known_error": "In our tests of r²SCAN on nine mostly stiff crystals without moments, the gap's dE/d ln V was on average 1.0 eV from the measured one and its dE/dP 7 meV per GPa, though a soft crystal's error per GPa can be many times that, and those tests say nothing of a magnet's slopes."}, "notes": ["The remaining notes are on the crystal's structure and ground state.", "Without a U, the gap in r²SCAN+rVV10 of a compound with moments on an open d shell can be several times too narrow.", "r²SCAN+rVV10 can choose the wrong magnetic order, or give one to a crystal that really has none."], "caution": "Some of these results are doubtful; see the notes after them.", "structure": {"cell": {"a": 5.913, "b": 12.642, "c": 9.361, "beta": 125.67}, "sites": [["Cs", "4e", 0.2935, 0.1722, 0.5298], ["Ni", "2a", 0, 0, 0], ["P", "4e", 0.3306, 0.539, 0.3783], ["S", "4e", 0.0196, 0.0689, 0.7619], ["S", "4e", 0.2068, 0.658, 0.4628], ["S", "4e", 0.4827, 0.0757, 0.2386]], "relaxed_in": "r²SCAN+rVV10", "starting_structure": "a measured one from the Crystallography Open Database"}, "values": {"gap_slope_with_pressure_meV_per_GPa": -23.0, "gap_slope_with_log_volume_eV": 0.47, "least_direct_gap_slope_with_log_volume_eV": 0.42, "log_moment_slope_with_log_volume": -0.01, "hydrostatic_bulk_modulus_GPa": 20.4}, "ground_state": {"method": "r²SCAN+rVV10", "program": "dft", "energy_above_hull_meV_per_atom": 0, "band_gap_eV": 1.56, "magnetic_order": "antiferromagnetic"}, "notes_on_the_results": {"notes": ["With 2% less and more volume (steps of 0.02 in ln V), and the shape and atoms relaxed, in the same magnetic order, the pressure changes by +0.43 and −0.38 GPa, which is a bulk modulus of 20.4 GPa. Each 1% of volume changes a by 0.16%, b by 0.37% and c by 0.33%, and the angles too.", "The r²SCAN+rVV10 gap changes by −10 meV when squeezed and by +9 meV when stretched, so dE/d ln V is 0.47 eV and dE/dP is −23.0 meV per GPa.", "The least direct gap changes by −9 meV when squeezed and by +8 meV when stretched, so its dE/d ln V is 0.42 eV and its dE/dP is −20.5 meV per GPa.", "The integral of the spin density's size, which is 0.20 μB per atom, changes by +0.01% when squeezed and by −0.02% when stretched, so d ln m/d ln V is −0.01.", "A slope of under 1 eV in the volume is within the method's error, so even its sign is unsure."]}, "run_times": {"this_property": ["r²SCAN+rVV10 relaxation in a fixed cell, 7 runs (44 atoms, 45 k-points, spin-polarised): from 49 s (1 step) to 2.7 min (6 steps) on 16 vCPUs (AMD EPYC), summing to 12 min.", "r²SCAN+rVV10 single point with band energies, 3 runs (44 atoms, 45 k-points, spin-polarised): from 66 s to 78 s (both of those: bands at 31 k-points) on 16 vCPUs (AMD EPYC), summing to 3.6 min.", "Together these used 4.1 vCPU-hours."]}}